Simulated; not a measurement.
{"formula": "ZrIn5", "space_group": "Cm", "property": "orbital make-up of the electronic states", "method": {"name": "r²SCAN, with Löwdin's projections of the states", "program": "our DFT code", "known_error": "In our tests on 61 crystals, our DFT code and VASP agreed within 0.05 eV on a centre and 1 point on a share nine times in ten, but another choice of orbitals often changes a share by 10 to 60% of itself, and typically moves a centre by 0.1 eV, or by 0.3 for an early metal's d and 0.7 for a metal's p."}, "notes": ["Our DFT code projects the states on free atoms' orbitals, made orthogonal by Löwdin's method, and our own script averages over energy, so counts and shares are approximate.", "A shell's centre is the mean energy of the middle 80% of its filled states, over all its element's atoms, and its marks are the means around their 10% and 90% points. Its count includes its share of the bonds, so a formally empty shell has one too.", "Energies are from the Fermi level, and states are counted down to −17 eV. A shell may have gaps between its marks, so its centre is a mean and needn't be a level. Weight in a distant band can pull a mark far out, and the centre too.", "Densities of states are of both spins, and are converged to about 5%, except beside narrow peaks and in dips. Those at the Fermi level are averaged over about 0.1 eV, so beside a steep edge they take in its tail.", "The rest of the states lies in shells that aren't named, such as most elements' outer s, or in no orbital, as between the atoms. Most metals' empty p shells aren't projected on, so their neighbours' counts and shares take in part of that weight.", "These states are calculated without spin–orbit coupling, which would split In 5p."], "values": {"filled_shells": {"Zr 4d": {"electrons_per_atom": 3.2, "centre_eV": -1.66, "lower_mark_eV": -4.9, "upper_mark_eV": -0.4}, "In 5s": {"electrons_per_atom": 1.2, "centre_eV": -5.19, "lower_mark_eV": -8.8, "upper_mark_eV": -1.4}, "In 5p": {"electrons_per_atom": 1.9, "centre_eV": -3.52, "lower_mark_eV": -7.8, "upper_mark_eV": -0.7}}, "states_at_the_fermi_level_per_eV_per_atom": 0.48, "mean_states_per_eV_per_atom_in_ranges_from_the_fermi_level": {"−1.5 to 0 eV": 0.54, "−0.3 to 0 eV": 0.4, "0 to 0.3 eV": 0.49, "0 to 1.5 eV": 0.55}, "shares_at_the_fermi_level_percent": {"In 5p": 45, "Zr 4d": 34, "In 5s": 17, "the rest": 4}, "states_at_the_fermi_level_per_eV_per_atom_of_its_element": {"Zr 4d": 0.98, "In 5s": 0.098, "In 5p": 0.26}}, "structure": {"cell": {"a": 11.862, "b": 3.29, "c": 8.13, "beta": 113.91}, "sites": [["Zr", "2a", 0, 0, 0], ["In", "2a", 0.0157, 0, 0.6213], ["In", "2a", 0.302, 0, 0.6974], ["In", "2a", 0.4244, 0, 0.2722], ["In", "2a", 0.6976, 0, 0.3399], ["In", "2a", 0.7183, 0, 0.9658]], "relaxed_in": "r²SCAN", "starting_structure": "a calculated one from the Alexandria database"}, "ground_state": {"method": "r²SCAN", "program": "our DFT code", "energy_above_hull_meV_per_atom": 119, "magnetic_order": "none"}, "notes_on_the_results": {"notes": ["Within 1.5 eV of the Fermi level the density of states, per eV and atom and averaged over about 0.1 eV, is highest (0.67) at −0.80 eV. Within 1.5 eV of the Fermi level it is lowest (0.37) at −0.20 eV."]}, "run_times": {"this_property": ["Our DFT code, r²SCAN single point with density of states (6 atoms, 12×12×12 k-mesh, 22×22×22 k-mesh for the density of states): 5.8 min on 16 vCPUs (Intel Xeon)."]}}